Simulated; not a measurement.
{"formula": "HfVGe", "space_group": "I4/mmm", "property": "magnetic ground state among collinear orders", "method": {"name": "r²SCAN", "program": "dft", "known_error": "On metals of V to Ni other than oxides and halides in our tests, it told rightly whether a magnet has a net moment or is an antiferromagnet in 82 of 96, made strong magnets' net moments 14% too large on average, and gave moments to 13 of 22 that have no magnetic order. Its competing phases and elements may have used any of our builds. Put on one zero, their energies agreed within 0.13 meV per atom in nine of ten, but about one magnetic run in fifty ended in another state."}, "notes": ["The moments are spins alone, and a site's is that within a sphere whose radius is about 0.4 of its atom's shortest bond.", "The values with spin–orbit coupling rest on a further run, with no atom moved and the spins started along c. All the others leave it out.", "Plain r²SCAN's moments in the antiferromagnetic metals that we tested were about right where the measured ones are large, but 1 to 2 μB too high where those are about 2 μB or less. Plain r²SCAN also gives moments, small or large, to many metals that have no magnetic order."], "caution": "Some of these results are doubtful; see the notes after them.", "structure": {"cell": {"a": 3.724, "c": 14.387}, "sites": [["Hf", "4e", 0, 0, 0.1769], ["V", "4c", 0, 0.5, 0], ["Ge", "4e", 0, 0, 0.3709]], "relaxed_in": "r²SCAN", "starting_structure": "a calculated one from the Materials Project"}, "values": {"magnetic_order": "antiferromagnetic", "kind_of_order_is_decided_in_this_method": true, "net_moment_μB_per_formula_unit": 0.0, "site_moments_μB": {"V": [1.13, -1.13]}, "with_spin_orbit": {"sizes_of_spin_moments_μB": {"V": 1.14}}, "without_it_on_the_same_k_points": {"sizes_of_spin_moments_μB": {"V": 1.14}}, "list_of_orders": [{"order": "the ground state's order (spins opposed in all of the V–V pairs at 2.62 Å and none at 7.18 Å)", "energy_meV_per_magnetic_atom": -30}, {"order": "spins opposed in all of the V–V pairs at 2.62 Å and all at 7.18 Å", "energy_meV_per_magnetic_atom": -26}, {"order": "spins opposed in all of the V–V pairs at 2.62 Å and half at 7.18 Å", "energy_meV_per_magnetic_atom": -26}, {"order": "no moments", "energy_meV_per_magnetic_atom": 0}]}, "ground_state": {"method": "r²SCAN", "program": "dft", "energy_above_hull_meV_per_atom": 0}, "notes_on_the_results": {"notes": ["By their coarse meshes of k-points, the list's energies can be several meV off.", "Spins are opposed in all of the V–V pairs at 2.63 Å and in none at 3.72 Å. The spins form alternating (100) layers, 1.9 Å apart. Only some starts reach its moments, and DFT often gives such a metal moments that the real one lacks, so this one's may not be real.", "This is the lowest state found from 11 collinear starts. The list's distances and energies, per V, are from rougher runs with fewer k-points, on the structure relaxed from parallel spins. With the two compared states relaxed and with the full k-points, this state lies 32 meV per V below the state without moments."]}}